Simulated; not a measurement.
{"material": "amorphous SiO₂/largely crystalline HfO₂ with an oxide layer of 50% Ac and 50% Tl, at 3.6×10¹⁴ cations/cm²", "family": "thinner and thicker dipole layers between amorphous silica and largely crystalline hafnia", "design": {"dopant": "Ac", "codopant": "Tl", "share": 50, "cations": 4}, "added_cations_1e14_per_cm2": {"Ac": 1.81, "Tl": 1.81}, "method": "Learned potentials made this structure. NEP89 quenched the two films, and PET-MAD relaxed them, and then, with every mass set to 25 u, melted the middle of the stack at 5000 K, held it at 3200 K for 4.5 ps, cooled it to 1400 K in 9 ps and then to 100 K, and relaxed it. r²SCAN at 500 eV (PAW, Γ point, dipole correction) then relaxed it for up to 12 steps, towards 0.12 eV/Å. Atoms tagged 0 stayed where the potentials put them, and those tagged 2 moved as one body. The undoped stacks' and crystalline oxides' values were calculated beforehand in the DFT code, with the same PAW files. A threshold shift is the vacuum step of a blank, which is the same stack with a layer of HfO₂, less this stack's. The blank's layer has as many cations as this one. What HSE06 adds to the blank is taken from a blank with eight. No cell was tested for whether bonds still join the silica to the hafnia.", "check_against_measurements": "At this dose the method failed its check. With La, Al and Y, mean shifts from the blank were 0.165 V off, where predicting no shift gives 0.166, though the three came out in the measured order. From the stack with no layer, which wasn't the check's zero, they were 0.05 V off. The measured values were interpolated or scaled from other doses, and the other elements and quantities are unchecked at this one. No measured shift was compared for Ac. No measured shift was compared for Tl.", "limits": "There is no silicon channel, gate metal or fixed charge, and the layer was put at the interface by hand. The potentials have no explicit long-range electrostatics. PET-MAD's energies favour large dipoles more than r²SCAN's do, so it probably exaggerates differences between layers. The slab's free faces can set its gap. The melt's height is fixed by an assumed volume for each oxide, which the added thickness mostly repeats.", "note": "This is one small glass. Its step scatters from glass to glass by 0.6 to 1.2 V, depending on the layer, so only the mean of many is a prediction. A state's shares are as the DFT code divides it among the atoms, and another division would give other shares.", "zero_of_the_shifts": "The blank only adds HfO₂ to HfO₂, which should shift nothing, yet its vacuum step lies 0.21 ± 0.05 V from that of the stack with no layer, for an unknown cause. So the zero of these shifts is unsure by about that much, and those from the blank were mostly more negative than the measured ones.", "threshold_shift_of_all_cells_V": {"mean": -0.551, "standard_error": 0.073, "cells": 127, "mean_from_the_stack_with_no_layer": -0.332}, "r2SCAN": {"vacuum_step_hafnia_less_silica_eV": -0.722, "slab_gap_eV": 4.159, "highest_filled_state_shares": {"O": 0.67, "Si": 0.03, "Hf": 0.02, "Tl": 0.27, "Ac": 0.01}, "lowest_empty_state_shares": {"O": 0.43, "Si": 0.04, "Hf": 0.12, "Tl": 0.4, "Ac": 0.01}, "threshold_shift_V": -0.633, "largest_force_left_eV_per_angstrom": 0.088, "dopants": {"Ac": {"effective_coordination_number": 6.13, "oxygen_bond_angstrom": 2.599, "share_of_its_oxygens_on_Si": 0.21, "share_of_its_oxygens_on_Hf": 0.93}, "Tl": {"effective_coordination_number": 2.63, "oxygen_bond_angstrom": 2.665, "share_of_its_oxygens_on_Si": 0.4, "share_of_its_oxygens_on_Hf": 0.8}}, "Si_O_Si_bridges": 41, "oxygens_on_one_Si": 13, "O_O_bonds": 0}, "structure_from_the_learned_potentials": {"cell_angstrom": [10.5, 10.5, 28.0], "elements": "O O O O O O Si Si O Si Si O Si Si O O O Si O O O O O Si O Si O O O O O O Si O O Si Si Si O Si O O O O Si O O O Si O O Si Si Si O Si O O O Si O Si O O O Si O O O Si O O O Hf O Hf O O Hf O O O O O Hf Hf O O O O O O Hf O Hf O O O O Hf O O O O O O Hf Hf Hf Hf O O Hf O O O Hf Hf O O O Hf O O O Hf Hf Hf O Hf O O O Hf Hf O O Hf O O O O O Hf Tl Ac Ac O Tl O O O", "tags": "01001011010111000000111110000110010111011001010100001110001000111111111121122112221212221211211211112221111212112222212221212222212112111211211111111111", "positions_angstrom": [[6.141, 8.973, 7.318], [9.826, 5.742, 10.626], [9.391, 1.949, 9.078], [10.166, 5.298, 6.272], [1.038, 7.627, 9.752], [6.963, 2.756, 8.43], [8.361, 3.195, 9.177], [8.375, 5.148, 11.21], [1.742, 6.793, 5.5], [4.198, 9.774, 10.635], [8.683, 5.002, 6.878], [8.959, 0.46, 11.112], [1.523, 8.345, 12.315], [4.376, 7.275, 12.12], [5.403, 3.307, 6.473], [3.148, 7.397, 7.677], [1.824, 9.548, 8.001], [3.17, 6.574, 6.272], [3.683, 3.306, 8.45], [4.172, 9.455, 9.067], [3.703, 0.707, 11.082], [9.218, 0.015, 13.648], [8.38, 5.229, 12.784], [3.082, 3.873, 9.936], [5.727, 9.593, 11.06], [0.199, 6.823, 6.022], [8.494, 9.266, 6.594], [4.538, 7.1, 5.544], [6.724, 8.22, 5.023], [2.342, 2.761, 10.869], [2.434, 0.444, 17.078], [7.877, 6.436, 6.657], [0.592, 8.653, 8.588], [1.94, 5.097, 9.915], [10.077, 9.801, 9.071], [9.041, 0.43, 9.51], [10.404, 9.091, 18.401], [4.257, 2.754, 14.506], [7.638, 0.006, 8.832], [6.448, 9.269, 12.482], [5.865, 2.743, 14.726], [3.407, 5.007, 6.524], [8.854, 4.558, 8.451], [2.065, 5.112, 17.429], [5.357, 8.448, 5.961], [10.491, 5.104, 19.38], [4.016, 9.436, 6.303], [7.357, 7.408, 18.073], [8.147, 7.855, 5.812], [7.968, 3.675, 6.192], [6.979, 1.038, 6.485], [7.304, 10.127, 7.306], [2.919, 1.768, 12.054], [5.469, 5.559, 9.981], [6.22, 10.494, 13.483], [4.506, 4.257, 7.439], [0.11, 7.644, 7.424], [5.345, 5.358, 8.353], [5.601, 7.948, 12.953], [3.329, 9.028, 7.751], [9.567, 7.525, 5.044], [6.842, 2.643, 6.82], [8.3, 3.563, 10.742], [10.101, 7.811, 19.336], [4.762, 6.906, 10.593], [9.269, 9.834, 12.222], [4.494, 4.394, 10.599], [3.733, 6.226, 13.084], [7.013, 5.712, 10.454], [0.875, 6.193, 10.523], [1.333, 6.749, 12.022], [0.215, 9.16, 11.83], [10.427, 3.606, 22.976], [2.289, 10.397, 14.944], [7.22, 9.52, 15.732], [10.425, 10.297, 21.45], [5.176, 9.178, 21.163], [6.962, 5.198, 19.363], [5.288, 6.558, 18.806], [5.175, 6.456, 20.964], [5.176, 3.927, 21.154], [6.924, 3.607, 22.973], [3.972, 1.172, 14.968], [8.675, 9.182, 21.157], [4.968, 1.258, 18.863], [6.926, 5.045, 21.444], [10.428, 6.413, 22.915], [10.423, 1.163, 22.927], [3.798, 2.814, 12.953], [1.675, 9.177, 21.158], [0.6, 4.701, 15.031], [1.306, 8.601, 17.745], [1.675, 7.704, 22.547], [5.277, 0.183, 17.128], [1.373, 6.629, 18.783], [8.676, 3.932, 21.161], [3.224, 8.626, 11.638], [7.99, 8.808, 12.209], [3.539, 3.813, 15.495], [8.748, 6.153, 18.736], [5.183, 1.206, 20.966], [8.676, 6.459, 20.961], [3.423, 8.853, 22.977], [1.734, 8.585, 13.87], [4.935, 5.753, 17.025], [3.384, 10.462, 19.353], [3.978, 4.095, 17.599], [1.676, 2.458, 22.552], [6.958, 9.328, 17.708], [5.175, 7.706, 22.55], [3.358, 8.792, 15.744], [8.681, 4.511, 17.391], [10.428, 5.043, 21.444], [3.426, 6.41, 22.919], [1.68, 6.454, 20.961], [10.424, 8.854, 22.974], [3.426, 10.291, 21.449], [9.106, 0.015, 15.597], [6.925, 6.413, 22.918], [6.926, 8.855, 22.976], [8.677, 1.211, 20.966], [1.641, 1.348, 18.662], [1.678, 3.925, 21.157], [3.233, 7.369, 18.656], [3.427, 3.604, 22.974], [3.427, 5.043, 21.444], [8.675, 7.709, 22.546], [5.177, 2.459, 22.548], [3.428, 1.162, 22.918], [6.066, 0.802, 15.296], [1.672, 1.204, 20.969], [6.882, 0.271, 19.198], [9.155, 9.471, 17.431], [6.926, 10.297, 21.451], [3.399, 9.153, 17.684], [0.139, 10.458, 19.258], [5.706, 2.883, 18.008], [8.676, 2.459, 22.553], [5.247, 8.55, 18.359], [0.26, 2.574, 17.887], [6.93, 1.164, 22.926], [7.935, 1.486, 16.209], [3.85, 5.07, 19.346], [0.168, 4.45, 16.898], [9.826, 3.234, 13.398], [8.185, 2.556, 18.585], [2.495, 6.271, 15.054], [0.503, 0.316, 15.586], [7.118, 5.905, 14.774], [3.264, 2.501, 18.746], [10.362, 6.433, 17.254], [2.033, 0.887, 13.072]]}, "structure_after_r2SCAN": {"cell_angstrom": [10.5, 10.5, 28.0], "elements": "O O O O O O Si Si O Si Si O Si Si O O O Si O O O O O Si O Si O O O O O O Si O O Si Si Si O Si O O O O Si O O O Si O O Si Si Si O Si O O O Si O Si O O O Si O O O Si O O O Hf O Hf O O Hf O O O O O Hf Hf O O O O O O Hf O Hf O O O O Hf O O O O O O Hf Hf Hf Hf O O Hf O O O Hf Hf O O O Hf O O O Hf Hf Hf O Hf O O O Hf Hf O O Hf O O O O O Hf Tl Ac Ac O Tl O O O", "tags": "01001011010111000000111110000110010111011001010100001110001000111111111121122112221212221211211211112221111212112222212221212222212112111211211111111111", "positions_angstrom": [[6.141, 8.973, 7.318], [9.926, 5.676, 10.639], [9.391, 1.949, 9.078], [10.166, 5.298, 6.272], [1.054, 7.602, 9.722], [6.963, 2.756, 8.43], [8.362, 3.194, 9.182], [8.458, 5.112, 11.237], [1.742, 6.793, 5.5], [4.383, 9.743, 10.625], [8.683, 5.002, 6.878], [9.033, 0.445, 11.123], [1.706, 8.371, 12.356], [4.519, 7.232, 12.07], [5.403, 3.307, 6.473], [3.148, 7.397, 7.677], [1.824, 9.548, 8.001], [3.17, 6.574, 6.272], [3.683, 3.306, 8.45], [4.172, 9.455, 9.067], [4.029, 0.727, 11.041], [9.456, -0.015, 13.644], [8.519, 5.173, 12.802], [3.19, 3.87, 9.982], [5.912, 9.463, 11.013], [0.199, 6.823, 6.022], [8.494, 9.266, 6.594], [4.538, 7.1, 5.544], [6.724, 8.22, 5.023], [2.57, 2.754, 10.994], [2.913, 0.266, 17.078], [7.877, 6.436, 6.657], [0.592, 8.653, 8.588], [2.037, 5.083, 9.991], [10.077, 9.801, 9.071], [9.045, 0.43, 9.52], [11.045, 8.911, 18.368], [4.805, 2.652, 14.484], [7.638, 0.006, 8.832], [6.668, 9.109, 12.428], [6.422, 2.571, 14.653], [3.407, 5.007, 6.524], [8.854, 4.558, 8.451], [2.702, 4.954, 17.404], [5.357, 8.448, 5.961], [11.151, 4.93, 19.382], [4.016, 9.436, 6.303], [8.026, 7.322, 18.222], [8.147, 7.855, 5.812], [7.968, 3.675, 6.192], [6.979, 1.038, 6.485], [7.304, 10.127, 7.306], [3.308, 1.755, 12.086], [5.566, 5.545, 9.969], [6.466, 10.292, 13.476], [4.506, 4.257, 7.439], [0.11, 7.644, 7.424], [5.345, 5.358, 8.353], [5.816, 7.788, 12.871], [3.329, 9.028, 7.751], [9.567, 7.525, 5.044], [6.842, 2.643, 6.82], [8.312, 3.541, 10.744], [10.764, 7.639, 19.325], [4.833, 6.892, 10.521], [9.453, 9.82, 12.208], [4.63, 4.362, 10.594], [3.814, 6.186, 12.983], [7.103, 5.711, 10.459], [0.951, 6.197, 10.551], [1.411, 6.801, 12.024], [0.45, 9.247, 11.828], [11.103, 3.429, 22.977], [2.761, 10.36, 14.958], [7.759, 9.385, 15.708], [11.101, 10.12, 21.452], [5.852, 9.002, 21.165], [7.644, 5.019, 19.375], [5.944, 6.416, 18.824], [5.851, 6.28, 20.965], [5.852, 3.75, 21.155], [7.6, 3.43, 22.975], [4.458, 1.106, 15.004], [9.351, 9.005, 21.159], [5.592, 1.12, 18.864], [7.601, 4.868, 21.446], [11.104, 6.236, 22.917], [11.099, 0.986, 22.929], [4.298, 2.727, 12.942], [2.35, 9.0, 21.16], [1.097, 4.436, 15.051], [1.942, 8.408, 17.708], [2.351, 7.528, 22.549], [5.81, 0.055, 17.122], [2.053, 6.451, 18.784], [9.352, 3.755, 21.163], [3.398, 8.629, 11.649], [8.233, 8.722, 12.15], [4.169, 3.754, 15.479], [9.411, 6.005, 18.742], [5.859, 1.029, 20.968], [9.351, 6.282, 20.963], [4.098, 8.676, 22.979], [1.965, 8.581, 13.911], [5.697, 5.544, 17.09], [4.033, 10.29, 19.329], [4.612, 3.956, 17.58], [2.351, 2.281, 22.554], [7.579, 9.193, 17.691], [5.851, 7.529, 22.552], [3.86, 8.709, 15.664], [9.32, 4.367, 17.394], [11.104, 4.866, 21.446], [4.102, 6.233, 22.921], [2.356, 6.277, 20.963], [11.1, 8.677, 22.976], [4.101, 10.114, 21.451], [9.637, -0.078, 15.594], [7.601, 6.236, 22.92], [7.602, 8.678, 22.978], [9.352, 1.034, 20.968], [2.26, 1.188, 18.701], [2.353, 3.748, 21.159], [3.89, 7.234, 18.644], [4.103, 3.427, 22.976], [4.102, 4.866, 21.446], [9.351, 7.532, 22.548], [5.853, 2.282, 22.55], [4.104, 0.985, 22.92], [6.567, 0.635, 15.28], [2.348, 1.028, 20.971], [7.505, 0.1, 19.186], [9.811, 9.299, 17.374], [7.602, 10.12, 21.453], [4.011, 9.016, 17.62], [0.789, 10.255, 19.259], [6.328, 2.73, 18.008], [9.352, 2.282, 22.554], [5.87, 8.357, 18.19], [0.857, 2.397, 17.966], [7.606, 0.987, 22.928], [8.443, 1.324, 16.248], [4.473, 4.918, 19.348], [0.789, 4.236, 16.944], [10.343, 3.212, 13.226], [8.806, 2.425, 18.656], [2.795, 6.244, 15.074], [0.979, 0.445, 15.491], [7.587, 5.314, 15.072], [3.891, 2.332, 18.689], [11.039, 6.251, 17.239], [2.473, 0.851, 13.115]]}, "run_times": ["melt and quench of 2 cells with the learned potential PET-MAD, 64 runs (152 atoms): 2,760 to 8,044 s each on 4 vCPUs (AMD EPYC).", "r²SCAN relaxation, 127 runs (152 atoms): 263 to 1,882 s each on 16 vCPUs (AMD EPYC, Intel Xeon).", "HSE06 single point, 4 runs (152 atoms): 665 to 1,235 s each on 16 vCPUs (AMD EPYC, Intel Xeon)."]}